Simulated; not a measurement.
{"formula": "K2Mn(SeO4)2·2H2O", "space_group": "P-1", "property": "Bader charges", "method": {"name": "r²SCAN+U (U = 1.7 eV on Mn), with Bader's analysis of the density", "program": "our DFT code", "known_error": "In our tests on over 100 crystals, our DFT code's and VASP's mean charges of an element differed by 0.01 e in the median, and by about 0.3 e at most, in perchlorates, where our DFT code's match a calculation with all the electrons."}, "notes": ["Sites are numbered by element in the order of the structure's list, and are given only where an element's atoms differ by 0.05 e or more.", "A Bader charge is not an oxidation state: in a salt it's usually smaller, and in an alloy it also counts how the atoms share the space.", "Our own script averages the atoms' charges, and gives any maximum of the density on a bond between two like atoms of a non-metal or metalloid to those atoms.", "The remaining notes are on the crystal's structure and ground state.", "In our tests on oxides of divalent Mn or Ni, the gap in r²SCAN with a U was mostly too narrow, by up to 1.8 eV.", "r²SCAN+U can choose the wrong magnetic order, or give one to a crystal that really has none."], "structure": {"cell": {"a": 5.669, "b": 6.516, "c": 7.494, "alpha": 109.82, "beta": 97.27, "gamma": 105.22}, "sites": [["K", "2i", 0.2762, 0.6802, 0.2688], ["Mn", "1a", 0, 0, 0], ["H", "2i", 0.1324, -0.0163, 0.6801], ["H", "2i", 0.1478, 0.1546, 0.3976], ["Se", "2i", 0.3653, 0.6915, 0.7723], ["O", "2i", 0.0331, 1.0085, 0.2988], ["O", "2i", 0.1577, 0.7186, 0.9094], ["O", "2i", 0.269, 0.4273, 0.6091], ["O", "2i", 0.3967, 0.881, 0.6697], ["O", "2i", 0.3627, 0.2635, 0.0847]], "relaxed_in": "r²SCAN+U (U = 1.7 eV on Mn)", "starting_structure": "a measured one from the Crystallography Open Database"}, "values": {"mean_charges_e": {"K": 0.89, "Mn": 1.62, "H": 0.63, "Se": 2.96, "O": -1.19}, "charges_of_unlike_sites_e": {"O1": -1.26, "O2": -1.19, "O3": -1.15, "O4": -1.15, "O5": -1.18}, "mean_basin_volumes_Å3": {"K": 19.7, "Mn": 10.0, "H": 1.8, "Se": 8.4, "O": 17.1}}, "ground_state": {"method": "r²SCAN+U", "program": "our DFT code", "energy_above_hull_meV_per_atom": 0, "magnetic_order": "antiferromagnetic"}, "run_times": {"this_property": ["Our DFT code, r²SCAN+U single point with Bader charges (38 atoms, 105 k-points, spin-polarised): 1.7 min on 16 vCPUs (AMD EPYC)."]}}